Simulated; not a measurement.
{"material": "amorphous SiO₂/largely crystalline HfO₂ with an oxide layer of 50% Ag and 50% Y, at 10.9×10¹⁴ cations/cm²", "family": "thinner and thicker dipole layers between amorphous silica and largely crystalline hafnia", "design": {"dopant": "Ag", "codopant": "Y", "share": 50, "cations": 12}, "added_cations_1e14_per_cm2": {"Ag": 5.44, "Y": 5.44}, "method": "Learned potentials made this structure. NEP89 quenched the two films, and PET-MAD relaxed them, and then, with every mass set to 25 u, melted the middle of the stack at 5000 K, held it at 3200 K for 4.5 ps, cooled it to 1400 K in 9 ps and then to 100 K, and relaxed it. r²SCAN at 500 eV (PAW, Γ point, dipole correction) then relaxed it for up to 12 steps, towards 0.12 eV/Å. Atoms tagged 0 stayed where the potentials put them, and those tagged 2 moved as one body. The undoped stacks' and crystalline oxides' values were calculated beforehand in the DFT code, with the same PAW files. A threshold shift is the vacuum step of a blank, which is the same stack with a layer of HfO₂, less this stack's. The blank's layer has as many cations as this one. What HSE06 adds to the blank is taken from a blank with eight. No cell was tested for whether bonds still join the silica to the hafnia.", "check_against_measurements": "At this dose the method failed its check. With La, Al and Y, mean shifts from the blank were 0.37 V off, where predicting no shift gives 0.29, though the three came out in the measured order. From the stack with no layer, which wasn't the check's zero, they were 0.20 V off. The measured values were interpolated or scaled from other doses, and the other elements and quantities are unchecked at this one. No measured shift was compared for Ag. Measured with Y alone, in other stacks: −0.14 V for 0.1 nm of its oxide, and −0.22 V for 0.7 nm (Zheng et al., IEEE Transactions on Electron Devices, 2022).", "limits": "There is no silicon channel, gate metal or fixed charge, and the layer was put at the interface by hand. The potentials have no explicit long-range electrostatics. PET-MAD's energies favour large dipoles more than r²SCAN's do, so it probably exaggerates differences between layers. The slab's free faces can set its gap. The melt's height is fixed by an assumed volume for each oxide, which the added thickness mostly repeats.", "note": "This is one small glass. Its step scatters from glass to glass by 0.6 to 1.2 V, depending on the layer, so only the mean of many is a prediction. A state's shares are as the DFT code divides it among the atoms, and another division would give other shares.", "zero_of_the_shifts": "The blank only adds HfO₂ to HfO₂, which should shift nothing, yet its vacuum step lies 0.41 ± 0.05 V from that of the stack with no layer, for an unknown cause. So the zero of these shifts is unsure by about that much, and those from the blank were mostly more negative than the measured ones.", "threshold_shift_of_all_cells_V": {"mean": -1.019, "standard_error": 0.088, "cells": 117, "mean_from_the_stack_with_no_layer": -0.579}, "r2SCAN": {"vacuum_step_hafnia_less_silica_eV": -1.032, "slab_gap_eV": 1.228, "highest_filled_state_shares": {"O": 0.55, "Si": 0.0, "Hf": 0.02, "Ag": 0.42, "Y": 0.01}, "lowest_empty_state_shares": {"O": 0.38, "Si": 0.01, "Hf": 0.02, "Ag": 0.58, "Y": 0.01}, "threshold_shift_V": -0.205, "largest_force_left_eV_per_angstrom": 0.69, "dopants": {"Ag": {"effective_coordination_number": 2.77, "oxygen_bond_angstrom": 2.316, "share_of_its_oxygens_on_Si": 0.31, "share_of_its_oxygens_on_Hf": 0.54}, "Y": {"effective_coordination_number": 5.36, "oxygen_bond_angstrom": 2.264, "share_of_its_oxygens_on_Si": 0.27, "share_of_its_oxygens_on_Hf": 0.64}}, "Si_O_Si_bridges": 44, "oxygens_on_one_Si": 8, "O_O_bonds": 0}, "structure_from_the_learned_potentials": {"cell_angstrom": [10.5, 10.5, 30.0], "elements": "O Si O O Si Si O O O O O Si O Si O Si O O Si O O O O Si Si O Si O Si O Si O O O Si Si O O Si O O O Si O Si O Si Si Si O O O Si Si O O O Si O O O O O O O Si O O O O O O O O O Hf Hf O O O O O O O O Hf O O O O O O O Hf O O O O O O Hf Hf O O O O Hf O Hf Hf O O O Hf Hf O O O O Hf O O O Hf O Hf O O O Hf Hf Hf O Hf O Hf O Hf Hf Hf Hf O O Hf Ag O O Y Ag O O O O O Ag Y O O Y Ag Y Y O Y Ag O O Ag", "tags": "100000110010011000101101101111001010101110010001001100001110001000001010212211122222122112221212211112211111122111121221112122222222221111221111111111111111111111111111", "positions_angstrom": [[8.384, 9.491, 9.554], [5.124, 1.172, 6.157], [5.323, 3.706, 8.495], [8.865, 1.651, 5.86], [7.66, 2.62, 6.379], [10.136, 1.412, 6.83], [5.426, 6.852, 14.95], [3.578, 0.603, 10.191], [8.237, 4.099, 6.127], [4.528, 6.225, 8.501], [9.933, 7.013, 12.995], [8.641, 9.618, 7.987], [7.549, 8.554, 5.136], [3.263, 1.252, 11.637], [3.047, 2.857, 11.735], [0.167, 6.698, 8.521], [8.772, 8.165, 7.285], [3.753, 8.69, 8.962], [2.828, 9.952, 9.334], [9.89, 0.076, 7.709], [9.553, 3.24, 10.285], [4.651, 0.948, 12.417], [0.75, 8.021, 7.725], [9.393, 6.884, 11.473], [0.714, 10.383, 11.248], [2.434, 0.303, 8.021], [7.255, 8.853, 10.52], [8.049, 7.855, 11.528], [2.24, 3.799, 10.689], [3.363, 4.648, 9.946], [5.025, 7.752, 8.546], [9.002, 6.321, 5.317], [6.13, 1.812, 10.243], [10.246, 2.674, 7.859], [6.543, 6.764, 16.187], [6.013, 2.256, 8.692], [10.148, 9.746, 12.216], [3.163, 4.462, 7.098], [0.085, 2.359, 9.442], [1.023, 4.626, 11.352], [6.601, 9.997, 11.439], [3.552, 1.296, 5.777], [1.809, 5.321, 6.796], [6.21, 5.406, 17.073], [9.44, 5.14, 6.345], [1.423, 5.681, 8.349], [2.34, 0.419, 6.411], [9.949, 4.108, 11.585], [8.935, 7.883, 5.677], [7.305, 10.165, 7.263], [1.595, 9.412, 10.24], [9.835, 3.524, 13.04], [4.047, 4.688, 8.49], [1.264, 8.144, 6.176], [5.156, 1.198, 7.795], [0.493, 4.634, 6.075], [6.182, 8.012, 9.654], [6.175, 1.067, 11.716], [0.052, 0.923, 10.17], [9.471, 5.82, 7.823], [0.996, 1.225, 6.006], [10.416, 8.448, 5.272], [8.877, 5.344, 11.454], [2.024, 6.709, 5.929], [6.22, 2.295, 5.667], [6.49, 9.203, 6.214], [7.465, 2.416, 7.983], [5.609, 8.139, 7.07], [10.224, 7.088, 10.049], [2.268, 9.375, 5.889], [1.621, 2.841, 9.548], [5.518, 10.246, 5.48], [4.476, 5.084, 24.814], [0.275, 1.346, 21.004], [6.961, 10.333, 23.047], [8.436, 3.333, 24.434], [9.626, 6.681, 20.765], [5.662, 8.658, 21.267], [8.295, 3.454, 15.625], [1.711, 3.33, 23.048], [4.478, 8.582, 24.811], [6.958, 3.334, 23.051], [9.683, 3.342, 22.846], [4.479, 1.583, 24.811], [3.318, 5.392, 20.645], [5.846, 5.084, 23.341], [4.436, 10.335, 22.854], [2.897, 5.083, 17.873], [8.768, 5.522, 18.045], [1.711, 6.83, 23.05], [2.036, 1.578, 24.861], [9.731, 1.585, 24.8], [8.019, 0.29, 19.392], [0.597, 5.08, 23.333], [8.053, 0.043, 15.181], [7.29, 8.584, 24.862], [2.035, 5.078, 24.863], [2.517, 3.04, 20.084], [3.384, 8.222, 20.194], [5.513, 10.161, 19.032], [1.214, 1.73, 18.995], [0.6, 8.579, 23.331], [4.432, 6.835, 22.856], [0.39, 3.651, 18.83], [5.389, 3.501, 19.096], [10.443, 5.084, 16.061], [7.057, 8.686, 18.968], [1.735, 8.261, 17.464], [7.113, 4.996, 19.031], [0.601, 1.579, 23.33], [7.291, 1.582, 24.861], [5.695, 5.011, 21.257], [2.624, 0.11, 19.77], [9.587, 10.251, 20.669], [4.276, 3.532, 20.797], [2.036, 8.581, 24.862], [0.447, 8.662, 21.155], [6.96, 6.833, 23.052], [1.713, 10.331, 23.045], [1.677, 4.99, 19.502], [6.234, 8.113, 17.077], [2.707, 1.911, 17.625], [9.729, 5.085, 24.807], [9.483, 3.686, 17.282], [9.731, 8.582, 24.802], [8.437, 6.831, 24.435], [4.431, 3.338, 22.856], [9.684, 6.834, 22.846], [7.289, 5.083, 24.864], [3.182, 3.329, 24.44], [8.437, 10.332, 24.432], [5.848, 1.582, 23.34], [9.687, 10.334, 22.846], [3.183, 10.329, 24.438], [8.693, 8.536, 17.857], [6.531, 1.66, 18.98], [5.31, 1.572, 20.956], [4.747, 6.82, 20.787], [3.183, 6.829, 24.44], [5.849, 8.584, 23.339], [4.346, 10.158, 20.671], [8.43, 8.399, 20.517], [0.56, 5.281, 21.259], [1.616, 8.744, 19.361], [4.904, 4.889, 14.488], [10.306, 1.787, 17.339], [5.989, 1.641, 17.138], [8.993, 8.972, 13.844], [3.587, 7.019, 16.976], [10.33, 8.913, 15.536], [8.213, 5.414, 20.616], [6.155, 6.871, 19.375], [1.896, 0.587, 12.201], [4.758, 2.91, 15.032], [3.681, 0.972, 14.752], [6.901, 1.93, 14.998], [7.93, 3.091, 18.65], [0.54, 6.812, 19.186], [9.372, 10.377, 16.903], [1.999, 9.432, 15.429], [4.183, 3.425, 17.134], [10.118, 7.074, 17.008], [8.04, 6.813, 15.454], [9.166, 5.085, 14.354], [3.814, 10.477, 17.277], [7.046, 1.762, 12.821], [0.22, 10.223, 18.941], [4.672, 8.928, 15.213]]}, "structure_after_r2SCAN": {"cell_angstrom": [10.5, 10.5, 30.0], "elements": "O Si O O Si Si O O O O O Si O Si O Si O O Si O O O O Si Si O Si O Si O Si O O O Si Si O O Si O O O Si O Si O Si Si Si O O O Si Si O O O Si O O O O O O O Si O O O O O O O O O Hf Hf O O O O O O O O Hf O O O O O O O Hf O O O O O O Hf Hf O O O O Hf O Hf Hf O O O Hf Hf O O O O Hf O O O Hf O Hf O O O Hf Hf Hf O Hf O Hf O Hf Hf Hf Hf O O Hf Ag O O Y Ag O O O O O Ag Y O O Y Ag Y Y O Y Ag O O Ag", "tags": "100000110010011000101101101111001010101110010001001100001110001000001010212211122222122112221212211112211111122111121221112122222222221111221111111111111111111111111111", "positions_angstrom": [[8.354, 9.501, 9.554], [5.124, 1.172, 6.157], [5.323, 3.706, 8.495], [8.865, 1.651, 5.86], [7.66, 2.62, 6.379], [10.136, 1.412, 6.83], [6.923, 7.654, 14.768], [3.634, 0.582, 10.234], [8.237, 4.099, 6.127], [4.528, 6.225, 8.501], [10.471, 7.32, 12.729], [8.641, 9.618, 7.987], [7.549, 8.554, 5.136], [3.278, 1.265, 11.654], [3.056, 2.865, 11.76], [0.167, 6.698, 8.521], [8.772, 8.165, 7.285], [3.753, 8.69, 8.962], [2.864, 9.972, 9.321], [9.89, 0.076, 7.709], [9.557, 3.386, 10.256], [4.686, 1.071, 12.488], [0.75, 8.021, 7.725], [9.515, 7.041, 11.463], [0.714, 10.472, 11.111], [2.434, 0.303, 8.021], [7.255, 8.785, 10.503], [8.09, 7.84, 11.514], [2.269, 3.83, 10.728], [3.384, 4.668, 9.969], [5.025, 7.752, 8.546], [9.002, 6.321, 5.317], [6.167, 1.807, 10.275], [10.246, 2.674, 7.859], [8.02, 7.42, 16.023], [6.013, 2.256, 8.692], [10.034, 9.873, 11.947], [3.163, 4.462, 7.098], [0.082, 2.48, 9.416], [1.049, 4.587, 11.501], [6.365, 9.872, 11.306], [3.552, 1.296, 5.777], [1.809, 5.321, 6.796], [7.708, 6.035, 16.818], [9.44, 5.14, 6.345], [1.423, 5.681, 8.349], [2.34, 0.419, 6.411], [9.937, 4.125, 11.612], [8.935, 7.883, 5.677], [7.305, 10.165, 7.263], [1.59, 9.454, 10.173], [9.767, 3.445, 13.018], [4.047, 4.688, 8.49], [1.264, 8.144, 6.176], [5.156, 1.198, 7.795], [0.493, 4.634, 6.075], [6.218, 7.903, 9.631], [6.211, 0.958, 11.707], [0.059, 1.033, 10.081], [9.471, 5.82, 7.823], [0.996, 1.225, 6.006], [10.416, 8.448, 5.272], [9.055, 5.482, 11.712], [2.024, 6.709, 5.929], [6.22, 2.295, 5.667], [6.49, 9.203, 6.214], [7.465, 2.416, 7.983], [5.609, 8.139, 7.07], [10.234, 7.112, 10.005], [2.268, 9.375, 5.889], [1.621, 2.936, 9.561], [5.518, 10.246, 5.48], [6.368, 5.776, 24.321], [2.159, 2.017, 20.412], [8.852, 11.025, 22.553], [10.327, 4.025, 23.94], [11.463, 7.337, 20.296], [7.495, 9.351, 20.758], [9.758, 3.972, 15.534], [3.602, 4.022, 22.554], [6.37, 9.274, 24.318], [8.849, 4.026, 22.558], [11.574, 4.034, 22.353], [6.37, 2.275, 24.318], [5.136, 6.044, 20.126], [7.737, 5.776, 22.848], [6.327, 11.027, 22.361], [4.587, 5.905, 17.282], [10.504, 6.155, 17.751], [3.602, 7.522, 22.557], [3.928, 2.27, 24.368], [11.622, 2.277, 24.306], [9.838, 0.932, 18.889], [2.489, 5.772, 22.84], [9.423, 0.568, 15.055], [9.182, 9.276, 24.369], [3.927, 5.77, 24.37], [4.445, 3.679, 19.338], [5.203, 8.912, 19.701], [7.315, 10.855, 18.623], [3.027, 2.37, 18.459], [2.492, 9.271, 22.837], [6.324, 7.527, 22.362], [2.206, 4.293, 18.365], [7.204, 4.164, 18.683], [11.936, 5.632, 15.593], [8.846, 9.374, 18.65], [3.497, 8.918, 16.916], [8.891, 5.62, 18.829], [2.492, 2.271, 22.837], [9.183, 2.274, 24.368], [7.526, 5.677, 20.738], [4.467, 0.788, 19.166], [11.439, 10.911, 20.189], [6.075, 4.204, 20.331], [3.928, 9.273, 24.368], [2.334, 9.356, 20.646], [8.851, 7.525, 22.558], [3.605, 11.023, 22.552], [3.494, 5.672, 18.959], [7.841, 8.84, 16.805], [4.448, 2.541, 16.797], [11.62, 5.777, 24.314], [11.151, 4.266, 16.976], [11.622, 9.274, 24.309], [10.328, 7.523, 23.941], [6.322, 4.03, 22.363], [11.575, 7.526, 22.352], [9.18, 5.775, 24.371], [5.073, 4.021, 23.947], [10.328, 11.024, 23.938], [7.739, 2.274, 22.846], [11.578, 11.026, 22.352], [5.074, 11.021, 23.944], [10.41, 9.123, 17.464], [8.277, 2.311, 18.557], [7.126, 2.242, 20.487], [6.537, 7.501, 20.318], [5.074, 7.521, 23.947], [7.74, 9.276, 22.846], [6.137, 10.829, 20.223], [10.291, 9.099, 20.138], [2.432, 5.98, 20.745], [3.434, 9.398, 18.853], [6.627, 5.691, 13.922], [12.07, 2.41, 16.888], [7.625, 2.348, 16.742], [10.032, 9.233, 14.012], [5.191, 7.972, 16.056], [11.848, 9.473, 15.145], [10.058, 6.059, 20.341], [8.035, 7.529, 19.01], [1.882, 0.602, 12.144], [6.49, 3.759, 14.642], [4.885, 2.075, 14.673], [8.407, 2.478, 14.544], [9.723, 3.714, 18.415], [2.355, 7.497, 18.669], [11.026, 11.026, 16.558], [3.539, 10.166, 15.01], [6.013, 4.285, 16.728], [11.794, 7.643, 16.621], [9.511, 7.323, 15.307], [10.361, 5.546, 14.191], [5.681, 11.103, 16.943], [7.253, 1.336, 12.857], [2.021, 10.829, 18.419], [6.66, 10.017, 14.605]]}, "run_times": ["melt and quench of 2 cells with the learned potential PET-MAD, 64 runs (168 atoms): 2,908 to 5,626 s each on 4 vCPUs (AMD EPYC, Intel Xeon).", "r²SCAN relaxation, 120 runs (168 atoms): 112 to 866 s each on 16 vCPUs (AMD EPYC, Intel Xeon).", "HSE06 single point, 4 runs (168 atoms): 666 to 1,757 s each on 16 vCPUs (AMD EPYC, Intel Xeon)."]}